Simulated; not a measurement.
{"formula": "HfCr6Ga6", "space_group": "Imm2", "property": "band gap", "method": {"name": "HSE06, without phonons or spin–orbit coupling", "program": "dft", "known_error": "In our tests HSE06 closed several narrow gaps, of up to 0.3 eV, and an optical one of 0.75 eV. A zero can also be false where the real crystal has a lower symmetry."}, "notes": ["The remaining notes are on the crystal's structure and ground state.", "r²SCAN puts the magnetic metals Cr, Fe and Co too low in energy beside many of their compounds, so one that has been made can seem unstable, most of all where that element is among its competing phases.", "r²SCAN can give a metal moments that are too large, or that the real one lacks, and can choose the wrong order.", "r²SCAN's large moments on Cr made several metals' volumes over 5% too large in our tests."], "structure": {"cell": {"a": 8.618, "b": 8.987, "c": 5.204}, "sites": [["Hf", "2a", 0, 0, 0], ["Cr", "4c", 0.244, 0, 0.4614], ["Cr", "8e", 0.2439, 0.2591, 0.7597], ["Ga", "4c", 0.3313, 0, 0.9713], ["Ga", "4d", 0, 0.168, 0.4964], ["Ga", "4d", 0, 0.3391, 0.0332]], "relaxed_in": "r²SCAN", "starting_structure": "a calculated one from the Alexandria database"}, "values": {"band_gap_eV": 0.0}, "ground_state": {"method": "r²SCAN", "program": "dft", "energy_above_hull_meV_per_atom": 97, "band_gap_eV": 0.0, "band_gap_with_spin_orbit_eV": 0.0, "magnetic_order": "antiferromagnetic"}, "notes_on_the_results": {"notes": ["The remaining notes are on the crystal's structure and ground state.", "The crystal's relaxation began in space group Immm with 13 atoms in the primitive cell, and didn't keep that symmetry."]}, "run_times": {"this_property": ["HSE06 single point with band energies (26 atoms, 54 k-points, bands at 14 k-points, spin-polarised): 1.7 min on 32 vCPUs (AMD EPYC).", "HSE06 single point (26 atoms, 54 k-points, spin-polarised): 52 s on 32 vCPUs (AMD EPYC).", "Together these used 82 vCPU-minutes."]}}